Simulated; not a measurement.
{"formula": "Ba5Ag2AuO", "space_group": "Cmc2_1", "property": "plasma frequency and Fermi velocity", "method": {"name": "r²SCAN", "program": "The DFT code and BoltzTraP2 26.3.1", "known_error": "In our tests on 28 metals, its plasma frequencies missed the measured ones by 13% in the median and were mostly too high, most of all in the magnets Fe and FeSn, at 1.7 and 2.6 times the measured."}, "notes": ["BoltzTraP2 interpolated the bands from 2772 irreducible k-points. The sums over the Fermi surface are at 300 K, without spin–orbit coupling. The plasma frequency is Drude's, unscreened. All electrons are taken to have one mean free path λ, which isn't calculated. Correlations that make electrons heavier are left out."], "structure": {"cell": {"a": 4.627, "b": 20.4, "c": 14.388}, "sites": [["Ba", "4a", 0, 0.0083, 0], ["Ba", "4a", 0, 0.1574, 0.2565], ["Ba", "4a", 0, 0.1673, 0.6179], ["Ba", "4a", 0, 0.2074, 0.9307], ["Ba", "4a", 0, 0.4749, 0.2246], ["Ag", "4a", 0, 0.3693, 0.5783], ["Ag", "4a", 0, 0.3857, 0.9261], ["Au", "4a", 0, 0.3155, 0.2794], ["O", "4a", 0, 0.0451, 0.65]], "relaxed_in": "r²SCAN", "starting_structure": "a calculated one from the Alexandria database"}, "values": {"plasma_frequency_eV": 1.68, "rms_fermi_velocity_1e5_m_per_s": 2.53, "resistivity_times_mean_free_path_1e-16_ohm_m2": 47.3, "lowest_plasma_frequency_eV": 1.32, "highest_plasma_frequency_eV": 1.92, "resistivity_times_mean_free_path_along_best_axis_1e-16_ohm_m2": 39.8, "resistivity_times_mean_free_path_along_worst_axis_1e-16_ohm_m2": 70.2}, "ground_state": {"method": "r²SCAN", "program": "dft", "energy_above_hull_meV_per_atom": 47, "magnetic_order": "none"}, "notes_on_the_results": {"notes": ["The plasma frequency is 1.92 eV along c, 1.75 along b and 1.32 along a, with a root mean square of 1.68. On their own k-mesh, these sums have 0.64 states per eV and atom at the Fermi level.", "The resistivity times λ is 39.8 × 10⁻¹⁶ Ω m² along c, 41.7 along b and 70.2 along a, with a harmonic mean of 47.3."]}, "run_times": {"this_property": ["r²SCAN single point with band energies, 15 runs (18 atoms, 80 k-points): from 39 s (bands at 28 k-points) to 7.2 min (bands at 518 k-points) on 16 vCPUs, summing to 46 min.", "BoltzTraP2, band interpolation and Boltzmann transport, 6 runs (18 atoms): from 3 s (9 bands, 28 irreducible k-points) to 78 s (10 bands, 2,772 irreducible k-points) on 4 vCPUs (AMD EPYC), summing to 1.7 min.", "Together these used 12 vCPU-hours."]}}